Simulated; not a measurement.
{"formula": "Cs3PdH5", "space_group": "P4/mbm", "property": "band gap under pressure", "method": {"name": "r²SCAN, from cells of slightly less and more volume with the shape and atoms relaxed, at 0 K", "program": "dft", "known_error": "In our tests of r²SCAN on nine mostly stiff crystals without moments, the gap's dE/d ln V was on average 1.0 eV from the measured one and its dE/dP 7 meV per GPa, though a soft crystal's error per GPa can be many times that."}, "notes": ["The remaining notes are on the crystal's structure and ground state.", "The gap in r²SCAN is typically 20 to 30% too narrow, by our tests."], "structure": {"cell": {"a": 8.14, "c": 6.316}, "sites": [["Cs", "2a", 0, 0, 0], ["Cs", "4h", 0.1838, 0.6838, 0.5], ["Pd", "2d", 0, 0.5, 0], ["H", "2b", 0, 0, 0.5], ["H", "8k", 0.3974, 0.8974, 0.1823]], "relaxed_in": "r²SCAN", "starting_structure": "a calculated one from the Materials Project"}, "values": {"gap_slope_with_pressure_meV_per_GPa": -140, "gap_slope_with_log_volume_eV": 1.94, "least_direct_gap_slope_with_log_volume_eV": 1.59, "hydrostatic_bulk_modulus_GPa": 13.8}, "ground_state": {"method": "r²SCAN", "program": "dft", "energy_above_hull_meV_per_atom": 0, "band_gap_eV": 2.55, "magnetic_order": "none"}, "notes_on_the_results": {"notes": ["With 2% less and more volume (steps of 0.02 in ln V), and the shape and atoms relaxed, the pressure changes by +0.29 and −0.26 GPa, which is a bulk modulus of 13.8 GPa. Each 1% of volume changes a by 0.39% and c by 0.23%.", "The r²SCAN gap changes by −39 meV when squeezed and by +38 meV when stretched, so dE/d ln V is 1.94 eV and dE/dP is −140.5 meV per GPa.", "The least direct gap changes by −32 meV when squeezed and by +32 meV when stretched, so its dE/d ln V is 1.59 eV and its dE/dP is −115.8 meV per GPa."]}, "run_times": {"this_property": ["r²SCAN relaxation in a fixed cell, 5 runs (18 atoms, 96 k-points): from 8 s to 12 s (both of those: 3 steps) on 16 vCPUs (AMD EPYC), summing to 47 s.", "r²SCAN single point with band energies, 3 runs (18 atoms, 24 k-points, bands at 22 k-points): 12 to 16 s each on 4 vCPUs (AMD EPYC), summing to 40 s.", "Together these used 15 vCPU-minutes."]}}